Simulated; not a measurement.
{"formula": "La2Au2Ga3", "space_group": "C2/m", "property": "Mössbauer parameters", "of": {"nucleus": "197Au"}, "method": {"name": "r²SCAN", "program": "dft", "known_error": "Those of linear gold(I) were 11 to 38% too small, and those of square-planar gold(III) up to 1.9 mm/s off, most of all where the measured one is near zero."}, "notes": ["Spin–orbit coupling is left out, which can move the gradients at and beside Au. In our tests it moved some heavy elements' by next to nothing, and Bi's in Bi₂Se₃ by over half.", "The line was fitted to shifts from −1.47 to +2.45 mm/s, so one outside that range may be further off."], "values": {"sites": {"Au": {"isomer_shift_mm_per_s": null, "quadrupole_splitting_mm_per_s": 1.11, "Vzz_1e21_V_per_m2": 9.93, "asymmetry": 0.6, "Vzz_axis": "at 83° to its shortest bond (to Ga)"}}}, "structure": {"cell": {"a": 10.737, "b": 4.602, "c": 6.69, "beta": 110.16}, "sites": [["La", "4i", 0.3478, 0, 0.2238], ["Au", "4i", 0.3456, 0, 0.7355], ["Ga", "2a", 0, 0, 0], ["Ga", "4i", 0.0917, 0, 0.4166]], "relaxed_in": "r²SCAN", "starting_structure": "a calculated one from the Alexandria database"}, "ground_state": {"method": "r²SCAN", "program": "dft", "energy_above_hull_meV_per_atom": 116, "magnetic_order": "none"}, "notes_on_the_results": {"notes": ["The parameters are for atoms at rest. Velocities are for the γ ray of 77.3 keV. The splitting has the sign of eQVzz, for the ground level's tabulated quadrupole moment Q of +547 mb (Stone, IAEA, INDC(NDS)-0833, 2021).", "At Au the isomer shift comes out as +4.88 mm/s.", "By Löwdin's projections in the DFT code, Au's d orbitals hold 9.55 electrons, and dxy + dx²−y² − (dxz + dyz)/2 − dz² is −0.03, with z along the axis of Vzz. These counts move charge from anions to cations, so they compare only between sites with like neighbours, and to about 0.03 electron. A positive imbalance makes Vzz more positive, but uneven p orbitals, which aren't counted, often outweigh it.", "The isomer shift is against a source in Pt, from the density at the nucleus by a straight line that is fitted to the measured shifts of 12 sites. It misses those by nearly a fifth of their range, so the shift isn't given as a value."]}, "run_times": {"this_property": ["r²SCAN single point with electric field gradients (7 atoms, 2,800 k-points): 39 s on 16 vCPUs (Intel Xeon).", "r²SCAN single point with electric field gradients on a coarser k-mesh as a check (7 atoms, 1,200 k-points): 94 s on 4 vCPUs (Intel Xeon).", "r²SCAN single point (7 atoms, 576 k-points): 18 s on 16 vCPUs (Intel Xeon).", "Together these used 21 vCPU-minutes."]}}